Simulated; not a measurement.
{"formula": "Mg4PdAu3", "space_group": "R-3m", "property": "surface energy and work function", "of": {"face": "(0 0 0 1)", "terminations": ["Au, with Mg at 0.96 Å, Au at 1.94 Å and Mg at 2.83 Å beneath it as cut", "Mg, with Au at 0.98 Å and Mg at 1.87 Å beneath it as cut"]}, "method": {"name": "r²SCAN on a slab", "program": "dft", "known_error": "In our r²SCAN tests, work functions were 0.2 eV too low on average and up to 0.7 (37 faces of 16 crystals), and five elements' mean surface energies within 21% of measurement; compounds' are untested."}, "notes": ["The surface stress is rough: in our test on one face of a metal, it went from 0.8 to 1.9 N/m with the mesh and the thickness.", "The cut breaks 33.1 Mg–Au (2.81 to 2.90 Å), 16.5 Au–Au (3.28 Å) and 16.5 Mg–Mg (3.27 Å) bonds per nm², for the two new faces together.", "The slab's two sides differ, so its energy and stress are their means, and any pair of numbers is in the order of the terminations.", "The slab is bare and stoichiometric. A learned potential (PET-OMat) chose its cut and starting positions, from which r²SCAN relaxed it, with its middle held. A reconstruction may have been missed, and no other thickness was tried.", "The values leave out spin–orbit coupling."], "values": {"mean_surface_energy_J_per_m2": 1.08, "work_function_eV": [4.22, 3.37], "mean_tensile_surface_stress_averaged_over_directions_N_per_m": 0.6, "outer_atoms_move_out_from_slab_middle_A": [{"Au": -0.33}, {"Mg": -0.15}]}, "structure": {"cell": {"a": 4.578, "c": 22.526}, "sites": [["Mg", "6c", 0, 0, 0.1241], ["Mg", "6c", 0, 0, 0.3745], ["Pd", "3a", 0, 0, 0], ["Au", "3b", 0, 0, 0.5], ["Au", "6c", 0, 0, 0.2526]], "relaxed_in": "r²SCAN", "starting_structure": "a calculated one from the Alexandria database", "slab": {"atoms": 16, "thickness_A": 15.0, "surface_cell": {"a": 4.58, "b": 4.58, "gamma": 120.0}}}, "ground_state": {"method": "r²SCAN", "program": "dft", "energy_above_hull_meV_per_atom": 0, "magnetic_order": "none"}, "notes_on_the_results": {"notes": ["Another cut of this face gives 1.02 J/m²."]}, "run_times": {"this_property": ["The learned potential PET-OMat, first guess at the structure, which DFT may not use (8 atoms): 15 s on 4 vCPUs (Intel Xeon).", "The learned potential PET-OMat, screening and relaxations of candidate slabs, 3 runs (at most 112 atoms): from 28 s (1 face) to 2.2 min (15 faces) on 16 vCPUs (Intel Xeon), summing to 3.3 min.", "r²SCAN relaxation in a fixed cell, 5 runs (cell with vacuum): from 14 s (16 atoms, 64 k-points, 5 steps) to 99 s (24 atoms, 64 k-points, 4 steps) on 16 vCPUs, summing to 4.4 min.", "r²SCAN single point, 7 runs: from 33 s (32 atoms, 84 k-points, cell with vacuum) to 88 s (40 atoms, 60 k-points, cell with vacuum) on 16 vCPUs, summing to 6.9 min.", "r²SCAN single point, 3 runs: from 66 s (16 atoms, 144 k-points, cell with vacuum) to 3.1 min (8 atoms, 1,428 k-points) on 4 vCPUs (Intel Xeon), summing to 5.6 min.", "Together these used 4.3 vCPU-hours.", "These runs were for 5 cuts of its faces together."]}}